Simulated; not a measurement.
{"formula": "Sn3N4", "space_group": "Fd-3m", "property": "the elastic constants, and the bulk, shear and Young's moduli", "method": {"name": "small strains, starting from the crystal as relaxed in RPBE", "program": "our DFT code", "run_in": "RPBE", "as_run": ["Our DFT code strained the relaxed crystal, in RPBE."], "in_general": "The cell is strained slightly along each independent direction, its atoms are relaxed, and the elastic constants are read from the stresses, in the ground state's own method and magnetic order. The moduli are Hill's means for a dense polycrystal at 0 K. They say how a perfect crystal gives at first, and nothing of when it yields or breaks. Our DFT code, VASP or ABINIT gives the forces and stresses, and our own scripts fit the constants to them. Outside our DFT code they also relax the atoms, and they correct VASP's stress for its cutoff."}, "notes": ["Our DFT code strained the relaxed crystal, in RPBE."], "values": {"bulk_modulus_in_GPa": 148, "shear_modulus_in_GPa": 90, "Young's_modulus_in_GPa": 225}, "structure": {"origin_choice": 2, "cell": {"a": 9.201}, "sites": [["Sn", "8a", 0.125, 0.125, 0.125], ["Sn", "16d", 0.5, 0.5, 0.5], ["N", "32e", 0.2592, 0.2592, 0.2592]], "relaxed_in": "RPBE", "starting_structure": "a calculated one from the Materials Project"}, "notes_on_the_results": {"notes": ["Elastic constants in GPa (atoms relaxed under strains of about 2%): C₁₁ = 227, C₁₂ = 109, C₄₄ = 120.", "A polycrystal, by Hill's mean: bulk modulus 148 GPa, shear modulus 90.1 GPa, Young's modulus 225 GPa, Poisson's ratio 0.25."]}, "run_times": {"this_calculation": ["Our DFT code, RPBE relaxation in a fixed cell for the elastic constants, 2 runs (14 atoms, 11×11×11 k-mesh): 24 s (4 steps) and 31 s (5 steps) on 16 vCPUs (AMD EPYC)."]}}